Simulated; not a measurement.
{"step": "Al(C2H5)* + H* → Al* + C2H6*", "face": "γ-TiAl(110)", "about": "Part of a network of reactions for the thermal atomic layer deposition of TiAl on itself. The slab was cut from the crystal at rev-vdW-DF2's lattice (a = 2.808, c = 4.064 Å), and is 8.4 Å thick, with its lowest 57% of atoms held and Al outermost. Its indices are those of the usual four-atom cell, whose a is √2 times that one. In rev-vdW-DF2 it had the lowest surface energy, by only 1 to 3%, of 8 endings of 5 low-index faces that aren't polar, each in its smallest cell, at chemical potentials midway between those of the film's equilibria with its two neighbouring solids. In rev-vdW-DF2's tests of this slab with Cl, CO and an adatom, a finer k-mesh than the energies' moved an energy of adsorption by up to 0.02 eV (1.3%), a wider cell (where the site was the same) by 0.02 eV (1.4%), and more held layers by 0.09 eV (6.0%), where the percentages are of those energies' mean size. The film is taken to be this form of the crystal, though it may grow in another, or be amorphous. The clean slab has no moment in rev-vdW-DF2, but r²SCAN+rVV10 has a magnetic state that is 5 meV an atom lower, which isn't used.", "method": "Plane-wave PAW DFT in our DFT code. rev-vdW-DF2 made the structures and vibrations, from starts that learned potentials proposed, and r²SCAN+rVV10, optB88-vdW and RPBE are single points on those structures. optB88-vdW is close kin to rev-vdW-DF2, so their agreement shows little, and RPBE has no dispersion, so it binds large fragments too weakly. A star marks what is adsorbed. Each fragment is alone in its cell on a clean face, where a film that grows is crowded and rough. Energies are electronic, with no zero-point energy unless they say so. The slab is Al48Ti36, with its lowest 48 atoms held, in a cell of 1.37 nm² by 27.5 Å, with a dipole correction. Its k-mesh is 2×2 shifted for structures and 3×3 for energies, which are extrapolated from a Gaussian smearing of 0.2 eV. Each energy had a search for lower electronic states. rev-vdW-DF2's also tested for a magnet, and the other methods have spin only where it found one. Wavenumbers are with the slab held still, so by the reduced mass the stretch of a bond to one of its atoms is too low, by up to about half where that atom is much the lighter. Reactants and products are each at their lowest found, and apart, from runs that aren't among those timed here. Atoms count as bonded within 1.22 times the sum of their covalent radii plus 0.1 Å, and hollows of different stacking aren't told apart.", "search": "The learned potential PET-MAD began 18 scans and 40 guesses with the bonds half made, and refined the lowest, which it also tried at 24 other places. Another learned potential climbed from 32 copies of the lowest tops. DFT tried 4 of the lowest paths, and a lower one may exist. Moves between sites and conformers are taken to be faster than the step. One calculator jumped between all these structures, which is the likely cause of any warning on its trajectory's energy.", "known_errors": ["Against 15 barriers of small molecules on Ru, Rh, Ir and NiAl, derived from measurements (three are those of functionals that match molecular beams, one of them RPBE), the mean absolute error was 0.41 eV (46% of the mean size) in rev-vdW-DF2, 0.50 (55%) in r²SCAN+rVV10, 0.35 (39%) in optB88-vdW and 0.16 (18%) in RPBE. On average rev-vdW-DF2 put the 7 from the gas 0.56 eV (77%) too low, the 5 splittings on the surface 0.29 eV (31%) too low and the 3 recombinations 0.28 eV (22%) too high. In rev-vdW-DF2, 29 differences between them of over 0.2 eV (0.87 on average) were 58% off, and 86% had the right sign. So rev-vdW-DF2 missed our pass mark (0.2 eV and 25%, with differences under 50% off and 85% right in sign). RPBE met it. Trends between faces are barely tested. No measured case had a halogen, a precursor or a large ligand, or was on Mo or a silicide.", "In all 26 whole reactions that were checked against tabulated enthalpies (of metal halides, carbonyls and RuO₄), all four methods put the way from the gaseous precursor to the film too far uphill, by a mean 1.6 to 1.9 eV a molecule (47% to 57% of the mean size). Their spread doesn't show this error, and how it's shared among the steps is unknown.", "A random 162 steps were searched again on PET-MAD alone, about three times as hard and from another seed. In rev-vdW-DF2 its top was over 0.1 eV lower (about 14% of a typical barrier) in 24, and that much higher in 11. Only 10 of the lower ones were converged saddles that lead to the products, and those were at most 0.5 eV lower.", "As a test of the program alone, VASP made r²SCAN+rVV10 single points on the same structures for 1099 steps of smaller fragments without spin. Its barriers differed from our DFT code's by a mean 0.004 eV (0.6% of their mean size), and by at most 0.03."], "outcome": "The top is a saddle that was converged on DFT's forces, with a negative curvature along its mode. DFT relaxations from its two sides gave the structures before and after it. Those could stop at 0.05 eV/Å, so either may be a shelf and no true minimum.", "top_above_the_reactants_eV": {"rev-vdW-DF2": 2.12, "r²SCAN+rVV10": 2.23, "optB88-vdW": 2.17, "RPBE": 2.11, "range": "0.12 eV, 6% of their mean size (0.11 eV without RPBE)"}, "reaction_energy_eV": {"rev-vdW-DF2": 0.89, "r²SCAN+rVV10": 1.05, "optB88-vdW": 0.87, "RPBE": 0.69, "range": "0.36 eV, 41% of their mean size (0.18 eV without RPBE)", "signs": "agree"}, "rates": {"about": "By transition-state theory, at kT/h over the highest in free energy of the top and the two sides, with no tunnelling, diffusion or count of equivalent paths. Where two fragments meet, a constant is per site, and is to be multiplied by both coverages. The adsorbate's atoms vibrate harmonically on a rigid slab, with imaginary modes and those under 50 cm⁻¹ raised to that, which understates the entropy of what is loosely bound.", "°C": [200, 300, 400], "forward": {"rev-vdW-DF2_zero_point_change_to_the_top_eV": -0.05, "rev-vdW-DF2_prefactor_over_the_top_at_300_°C_per_s": "8.6e+12", "log10_rate_constant_per_s": {"rev-vdW-DF2": [-9.3, -5.3, -2.6], "r²SCAN+rVV10": [-10.4, -6.3, -3.4], "optB88-vdW": [-9.8, -5.8, -2.9], "RPBE": [-9.1, -5.2, -2.4], "range": [1.3, 1.1, 1.0], "range_without_RPBE": [1.1, 1.0, 0.8]}}, "backward": {"rev-vdW-DF2_zero_point_change_to_the_top_eV": -0.15, "rev-vdW-DF2_prefactor_over_the_top_at_300_°C_per_s": "1.4e+11", "log10_rate_constant_per_s": {"rev-vdW-DF2": [-0.4, 1.6, 3.0], "r²SCAN+rVV10": [0.2, 2.1, 3.5], "optB88-vdW": [-1.2, 1.0, 2.5], "RPBE": [-2.4, 0.0, 1.7], "range": [2.6, 2.1, 1.8], "range_without_RPBE": [1.4, 1.1, 1.0]}}}, "in_rev-vdW-DF2": {"apart": {"Al(C2H5)*": "Al to 4 Al and 1 Ti", "H*": "H to 1 Al and 2 Ti", "Al*": "Al to 4 Al and 1 Ti", "C2H6*": "no bond to the slab"}, "along_the_path": {"before": {"eV_against_the_top_on_the_structures_mesh": -1.57, "parting_Al1–C2_Å": 1.98, "forming_C2–H9_Å": 2.82, "bonded": "Al to 4 Al and 1 Ti; H to 1 Al"}, "top": {"eV_against_the_top_on_the_structures_mesh": 0.0, "parting_Al1–C2_Å": 2.21, "forming_C2–H9_Å": 1.5, "bonded": "Al to 4 Al and 2 Ti"}, "after": {"eV_against_the_top_on_the_structures_mesh": -1.25, "parting_Al1–C2_Å": 4.37, "forming_C2–H9_Å": 1.1, "bonded": "Al to 4 Al and 1 Ti"}}, "at_the_top": {"bonds_to_the_slab_Å": {"Al1–Ti(s)": [2.55, 3.2], "Al1–Al(s)": [2.6, 2.63, 3.02, 3.11]}, "own_bonds_Å": {"Al1–C2": 2.21, "C2–H3": 1.11, "C2–H4": 1.1, "C2–C5": 1.52, "C5–H6": 1.1, "C5–H7": 1.1, "C5–H8": 1.1, "Al1–H9": 1.73}, "bader_charge_e": -0.52, "bader_charges_e": {"Al1": 0.24, "C2": -0.4, "H3": 0.03, "H4": 0.04, "C5": 0.03, "H6": -0.0, "H7": 0.01, "H8": 0.01, "H9": -0.47}, "work_function_eV": {"clean": 4.29, "with_it": 3.74}, "d_band_centre_of_the_bonded_atoms_when_clean_eV": 1.13, "largest_move_of_a_slab_atom_Å": 0.25, "wavenumbers_cm-1": "1340i 34 47 100 108 161 194 224 244 426 647 688 885 962 1018 1116 1188 1366 1370 1434 1439 1542 2893 2928 2974 2984 3009", "structure_Å": "Al1 0.00 0.00 1.07; C2 -0.46 0.53 3.16; H3 0.19 -0.31 3.47; H4 -1.43 0.33 3.64; C5 0.12 1.89 3.54; H6 1.17 1.99 3.23; H7 0.06 2.06 4.62; H8 -0.44 2.70 3.04; H9 -1.29 0.77 1.94; Ti(s) 0.05 2.19 -1.26; Ti(s) 0.04 -0.59 -1.41; Al(s) -2.05 -1.93 -0.02; Al(s) 2.14 -1.97 -0.02; Al(s) -2.24 0.87 0.07; Al(s) 2.26 0.85 0.04"}}, "run_times": ["a search for a fragment's poses with the learned potential PET-MAD (92 atoms): 612 s on 16 vCPUs (Intel Xeon).", "a search for a step's saddles with the learned potential PET-MAD (93 atoms): 5,306 s on 16 vCPUs (Intel Xeon).", "rev-vdW-DF2 search for a saddle and its ends in our DFT code, with the learned potential PET-MAD choosing the steps, 2 runs (93 atoms): 588 to 1,013 s each on 16 vCPUs (AMD EPYC).", "rev-vdW-DF2 relaxation of a slab in our DFT code (84 atoms): 24 s on 16 vCPUs (AMD EPYC).", "rev-vdW-DF2 single point on a slab in our DFT code, with a search for lower electronic states, 3 runs (84 to 93 atoms): 22 to 1,169 s each on 16 vCPUs (AMD EPYC, Intel Xeon).", "r²SCAN+rVV10 single point on a slab in our DFT code, with a search for lower electronic states, 2 runs (84 to 93 atoms): 122 to 183 s each on 16 vCPUs (AMD EPYC).", "optB88-vdW single point on a slab in our DFT code, with a search for lower electronic states, 2 runs (84 to 93 atoms): 37 to 177 s each on 16 vCPUs (AMD EPYC, Intel Xeon).", "RPBE single point on a slab in our DFT code, with a search for lower electronic states, 2 runs (84 to 93 atoms): 27 to 47 s each on 16 vCPUs (AMD EPYC).", "searches for saddles and their ends with a learned potential, and not DFT (93 atoms): 7 s on one shared H100.", "rev-vdW-DF2 force constants of an adsorbate by finite differences in our DFT code, 2 runs (93 atoms): 359 to 415 s each on 16 vCPUs (AMD EPYC)."]}